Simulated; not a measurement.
{"stack_from_the_bottom_up": "Mo(110) | about 3 Si atoms per nm² | Mo(110)", "subject": "The electrical resistance and the adhesion of a join that holds foreign atoms, such as an etch, a precursor or the air leaves, as at the floor of a via in a chip's wiring.", "series": ["Conductors on both sides of about 3 Si atoms per nm² (what changes is the conductor)", "Si between two crystals of Mo(110) (what changes is its amount)", "About 3 foreign atoms per nm² between two crystals of Mo(110) (what changes is their element)"], "method": {"structure": "Plane-wave PAW r²SCAN in our DFT code, at 0 K, with a smooth cutoff centred on 450 eV and no spin–orbit coupling. The slab has 80 atoms and 56 Å², with vacuum beyond it and a dipole correction. Its crystals share one plane lattice, at which each bulk was relaxed along the normal. Each lead's outer planes keep that bulk's spacing, and the upper ones move as one block. The rest was relaxed with 14 k-points in the plane and 0.2 eV of Gaussian smearing, without spin.", "search": "The learned potentials PET-MAD-XS and PET-MAD proposed forms, in 1,215 relaxations and short anneals. Those varied each crystal's translation and twin, the foreign atoms' places, and the number of each lead's atoms at its face (by whole formula units), which come from or go to its bulk. 4 of 4 independent searches ended within 0.01 J/m² of PET-MAD's lowest. r²SCAN relaxed 3 forms, and the lowest that kept both leads' crystals whole is given. The faces, their orientation and the repeat were chosen, and the foreign atoms were kept at the join and from forming a gas's molecules, so their loss wasn't tried.", "resistance": "Landauer transmission at zero bias between two semi-infinite perfect crystals, from plane-wave PAW DFT in our DFT code, in r²SCAN, PBEsol and LAK (the meta-GGA of Lebeda, Aschebrock and Kümmel), all on one structure. The junction's potential comes from a slab of 160 atoms, with about 15 Å or more of each crystal, k-points that span 38 Å or more, a Gaussian smearing of 0.1 eV and no search for lower electronic states. Each crystal's potential comes from a bulk run of its own. The plane waves fade out smoothly around 450 eV in r²SCAN, 300 eV in PBEsol and 570 eV in LAK. The conductance per area, G, is averaged over the electrons' energies at 300 K, with the atoms at rest, and is summed over 100 inequivalent k-points in r²SCAN, on a fixed mesh of 14×14. With G₁ and G₂ the perfect crystals' ballistic conductances, the specific resistance is 1/G − (1/G₁ + 1/G₂)/2, a formula that takes the arriving electrons' directions to be randomised. 1 fΩ m² is 10⁻¹⁵ Ω m².", "adhesion": "The work of separation is the least that was found for a cut at the join, with the foreign atoms free to take any place on either face, so a fast crack may need more. The leads' atoms only relax after each such move, though that can rebuild a face. None comes from or goes to the bulk on parting, so the faces keep any vacancies of the join. The potentials relaxed 867 partings, and r²SCAN their best 5. Those came from two independent searches, whose works differed by 0.04 J/m² (0.7%). They tried other places for the foreign atoms only in cuts that ran among them or within about a plane of the nearest, though then from any depth, and only relaxed the other cuts. Each half keeps the stack's plane lattice, and was shaken and relaxed by r²SCAN, with no other search for reconstructions. The energies are single points with 32 k-points and 0.15 eV of smearing, extrapolated to none, each with a search for lower electronic states, which tries other magnetic orders in r²SCAN only. PBEsol and RPBE use r²SCAN's structures, scaled evenly to their own mean volume of the two leads."}, "checks_and_errors": {"resistance": "This method missed its lab check. On sharp joins of 27 pairs of elemental metals, the main method differed from the resistances measured in cold, mostly sputtered multilayers by a factor of 1.8 on average, with 16 too high, and several off by over threefold. A magnet counted by a quarter of the sum of its two spins' resistances. Without the 4 pairs that mix most in those samples the mean factor was 1.6. Where two pairs' measurements differ by over 75%, it ordered them rightly 83% of the time. Through a layer of h-BN it was many orders of magnitude under the one measurement, whose transferred sheet may not have been in clean contact. We found no usable measurement for a conducting liner, a residue or a compound's join. As a second code, SIESTA with TBtrans repeated 88 of our smaller junctions in PBEsol, on the same structures and by the same formula. Of those, 53 had a liner or residue, and 81 were drawn at random. It gave no result on 2 more. It hadn't finished 2 more. Our DFT code's whole resistance differed from SIESTA's by a median 1.9%, and by at most 17%.", "adhesion": "Works of adhesion missed our lab check, on 12 similar pairs, nearly all with Cu. Clean cells at 0 K differed from the measurements, most of which were made hot, by 99% of their size on average (10 too high).", "our_tests_of_these_stacks": "In 12 stacks, longer leads with refined k-points moved the resistance by under 4%, but by 9% through graphene. In eight, denser k-points moved the work by under 1%. The structure is far less sure. Nearly tied forms have differed twofold in resistance. In ten such joins a repeat of 1.6 to 2 times the area, with nearly the same amount, changed the resistance by a median 11% and by up to 33%. It changed the work by a median 11% and by up to 43%, except that the weakest join's doubled. Those changes include any misses of the searches. In 12 drawn at random, a search of twice the effort from another seed ended over 0.01 J/m² lower twice and higher twice, by up to 0.09 J/m² (about 4% of a typical work). ", "limits": "A join with foreign atoms is in the lowest form that was found with the conductors' faces free to rearrange, and not as a process would leave it. Leads of one conductor are aligned or twinned, so their clean join has no ordinary grain boundary and little or no resistance, whereas two conductors' has its own. The repeat is too small for wide islands. Semilocal functionals can make an oxide or a halide conduct too well."}, "layers_in_r²SCAN": {"lower Mo": {"crystal": "bcc", "surface_cells": 8, "principal_strains_in_the_plane_percent": [0.0, 0.0], "strain_along_the_normal_percent": 0.0}, "Si": {"atoms": {"Si": 2}, "atoms_per_nm2": 3.6, "range_of_their_heights_A": 2.19}, "upper Mo": {"crystal": "bcc", "surface_cells": 8, "principal_strains_in_the_plane_percent": [0.0, 0.0], "strain_along_the_normal_percent": 0.0, "least_angle_between_its_closest_rows_and_those_of_the_crystal_below_deg": 0}, "the_conductor's_atoms_at_the_join_beyond_two_perfect_faces": -2}, "resistance": {"by_method": {"r²SCAN": {"specific_resistance_fOhm_m2": 0.558, "conductance_per_fOhm_m2": 0.7033, "perfect_crystal's_ballistic_conductance_per_fOhm_m2": 1.16, "percent_of_channels_reflected": 39.2, "change_in_the_resistance_on_every_other_k_point_percent": 1.9}, "PBEsol": {"specific_resistance_fOhm_m2": 0.533, "conductance_per_fOhm_m2": 0.7295, "perfect_crystal's_ballistic_conductance_per_fOhm_m2": 1.19, "percent_of_channels_reflected": 38.9, "change_in_the_resistance_on_every_other_k_point_percent": 3.0}, "LAK": {"specific_resistance_fOhm_m2": 0.593, "conductance_per_fOhm_m2": 0.6717, "perfect_crystal's_ballistic_conductance_per_fOhm_m2": 1.12, "percent_of_channels_reflected": 39.8, "change_in_the_resistance_on_every_other_k_point_percent": 1.1}}, "range_across_methods_as_percent_of_their_mean": 10.7, "what_it_adds_to_a_via_of_10_by_10_nm_in_r²SCAN_ohm": 5.58}, "adhesion": {"the weakest cut": {"work_of_separation_J_m2": {"r²SCAN": 5.44, "PBEsol": 5.66, "RPBE": 4.71}, "Si_atoms_on_each_half": {"lower": 0, "upper": 2}, "outer_layers_of_each_relaxed_half_ending_at_its_face": {"lower": "8 Mo / 8 Mo", "upper": "8 Mo / 6 Mo + 2 Si"}, "work_functions_of_the_parted_faces_in_r²SCAN_eV": {"lower half": 4.63, "upper half": 4.48}}}, "with_copper_for_comparison": {"Cu(111) | about 3 Si atoms per nm² | Cu(111)": {"specific_resistance_fOhm_m2": {"r²SCAN": 0.135, "PBEsol": 0.127, "LAK": 0.147}, "work_of_separation_J_m2": {"r²SCAN": 2.9, "PBEsol": 3.07, "RPBE": 2.08}}}, "bonds_and_charges_in_r²SCAN": {"Si": {"its_atoms": {"Si": {"atoms": 2, "mean_bader_charge_e": -0.56}}, "their_neighbours": {"Si-Mo": {"shortest_A": 2.71, "within_3.07_A": {"for_each_atom": 8.0, "mean_A": 2.74}}}, "the_leads'_atoms_within_its_range_of_heights": {"Mo": {"atoms": 4, "mean_bader_charge_e": 0.05}}, "the_leads'_atoms_that_it_touches_beyond_that_range": {"Mo": {"atoms": 12, "mean_bader_charge_e": 0.04}}}, "the leads' deeper relaxed planes": {"lower Mo": {"Mo": {"atoms": 14, "mean_bader_charge_e": 0.02}}, "upper Mo": {"Mo": {"atoms": 14, "mean_bader_charge_e": 0.02}}}, "net_bader_charge_e_per_nm2": {"Si": -2.0}}, "notes": ["From the bottom up, the repeat's layers of atoms around the Si are 8 Mo / 7 Mo + 1 Si / 7 Mo + 1 Si / 8 Mo, with 2.2, 2.2 and 2.2 Å between their mean heights. The plane there that the fewest bonds between the leads' atoms cross has 76% as many as in the lower crystal, counting a bond as fading from 2.81 to 3.14 Å.", "On parting, 1 Mo of the leads moved by over 1 Å (up to 2.8), and the work includes whatever that rebuilding gains."], "structure": {"about": "The relaxed slab. Its first 16 atoms and its next 16 are perfect crystal, which the lower and the upper lead continue.", "cell_A": [[7.7178, 0.0, 0.0], [2.5726, 7.2764, 0.0], [0.0, 0.0, 34.0]], "atoms_A": [["Mo", 5.145, 3.638, 8.728], ["Mo", 5.145, 6.367, 8.728], ["Mo", 2.573, 1.819, 8.728], ["Mo", 2.573, 4.548, 8.728], ["Mo", 0.0, 0.0, 8.728], ["Mo", 7.718, 2.729, 8.728], ["Mo", 7.718, 5.457, 8.728], ["Mo", 5.145, 0.91, 8.728], ["Mo", 6.432, 4.548, 6.5], ["Mo", 3.859, 0.0, 6.5], ["Mo", 3.859, 2.729, 6.5], ["Mo", 3.859, 5.457, 6.5], ["Mo", 1.286, 0.91, 6.5], ["Mo", 1.286, 3.638, 6.5], ["Mo", 9.004, 6.367, 6.5], ["Mo", 6.432, 1.819, 6.5], ["Mo", 6.426, 1.814, 24.243], ["Mo", 6.426, 4.542, 24.243], ["Mo", 3.853, -0.005, 24.243], ["Mo", 3.853, 2.723, 24.243], ["Mo", 3.853, 5.452, 24.243], ["Mo", 1.281, 0.904, 24.243], ["Mo", 1.281, 3.633, 24.243], ["Mo", 8.999, 6.362, 24.243], ["Mo", 5.14, 0.904, 26.471], ["Mo", 5.14, 3.633, 26.471], ["Mo", 5.14, 6.362, 26.471], ["Mo", 2.567, 1.814, 26.471], ["Mo", 2.567, 4.542, 26.471], ["Mo", -0.006, -0.005, 26.471], ["Mo", 7.712, 2.723, 26.471], ["Mo", 7.712, 5.452, 26.471], ["Mo", 1.258, 0.936, 15.414], ["Mo", 1.316, 3.657, 15.378], ["Mo", 8.99, 6.372, 15.383], ["Mo", 6.427, 1.814, 15.384], ["Mo", 6.446, 4.513, 15.414], ["Mo", 6.407, 7.26, 15.383], ["Mo", 3.859, 2.714, 15.385], ["Mo", 2.574, 1.815, 13.175], ["Mo", 2.564, 4.54, 13.167], ["Mo", 2.587, 7.253, 13.202], ["Mo", 7.717, 2.728, 13.17], ["Mo", 7.714, 5.46, 13.175], ["Mo", 5.147, 0.913, 13.176], ["Mo", 5.126, 3.659, 13.205], ["Mo", 5.154, 6.375, 13.185], ["Mo", 3.86, 2.725, 10.957], ["Mo", 3.859, 5.457, 10.944], ["Mo", 1.285, 0.911, 10.953], ["Mo", 1.285, 3.638, 10.959], ["Mo", 9.001, 6.368, 10.958], ["Mo", 6.43, 1.818, 10.975], ["Mo", 6.432, 4.546, 10.953], ["Mo", 3.855, -0.003, 10.955], ["Mo", 7.713, 5.467, 17.587], ["Mo", 5.164, 0.92, 17.589], ["Mo", 5.145, 6.366, 17.588], ["Mo", 5.126, 3.668, 17.558], ["Mo", 2.537, 4.523, 17.595], ["Mo", 2.596, 7.245, 17.559], ["Mo", 2.582, 1.809, 17.589], ["Mo", 1.29, 3.641, 19.805], ["Mo", 8.997, 6.365, 19.797], ["Mo", 6.417, 1.806, 19.787], ["Mo", 6.445, 4.522, 19.768], ["Mo", 6.424, 7.268, 19.796], ["Mo", 3.857, 2.72, 19.797], ["Mo", 3.854, 5.452, 19.802], ["Mo", 1.267, 0.928, 19.77], ["Mo", 7.712, 2.723, 22.027], ["Mo", 7.712, 5.455, 22.014], ["Mo", 5.143, 0.907, 22.016], ["Mo", 5.14, 3.634, 22.019], ["Mo", 5.142, 6.362, 21.996], ["Mo", 2.57, 1.812, 22.014], ["Mo", 2.568, 4.543, 22.013], ["Mo", 2.568, 7.269, 22.019], ["Si", 7.724, 2.731, 17.582], ["Si", 3.847, 5.45, 15.39]]}, "run_times": ["r²SCAN relaxation of a bulk crystal, in our DFT code (1 atoms): 4 s on 8 vCPUs (AMD EPYC).", "r²SCAN relaxation of the bulk crystals on their common plane lattice, in our DFT code (1 atoms): 9 s on 16 vCPUs (AMD EPYC).", "search for the stack's forms with the learned potentials PET-MAD-XS and PET-MAD, 4 runs (80 atoms): 877 to 1,759 s each on 16 vCPUs (AMD EPYC).", "r²SCAN relaxation of the stack, in our DFT code, 3 runs (80 atoms): 292 to 874 s each on 16 vCPUs (AMD EPYC, Intel Xeon, Intel Xeon Platinum 8488C).", "r²SCAN single point of a strained bulk crystal, in our DFT code (1 atoms): 15 s on 16 vCPUs (AMD EPYC).", "r²SCAN single point, in our DFT code, 3 runs (32 to 80 atoms): 817 to 969 s each on 16 vCPUs (AMD EPYC, Intel Xeon, Intel Xeon 6975P-C).", "search for the weakest cut with the learned potentials PET-MAD-XS and PET-MAD, 2 runs (80 atoms): 122 to 127 s each on 16 vCPUs (AMD EPYC).", "r²SCAN relaxation of one of the parted halves, in our DFT code, 10 runs (32 to 48 atoms): 33 to 178 s each on 16 vCPUs (AMD EPYC, AMD EPYC 9755, Intel Xeon, Intel Xeon 6975P-C).", "PBEsol relaxation of a bulk crystal, in our DFT code (1 atoms): 6 s on 8 vCPUs (AMD EPYC).", "PBEsol single point, in our DFT code, 3 runs (32 to 80 atoms): 345 to 665 s each on 16 vCPUs (AMD EPYC 9755, Intel Xeon, Intel Xeon 6975P-C).", "RPBE relaxation of a bulk crystal, in our DFT code (1 atoms): 6 s on 8 vCPUs (AMD EPYC).", "RPBE single point, in our DFT code, 3 runs (32 to 80 atoms): 450 to 593 s each on 16 vCPUs (Intel Xeon).", "r²SCAN transmission in our DFT code (160 atoms): 70 s on one H100.", "PBEsol transmission in our DFT code (160 atoms): 65 s on one H100.", "LAK transmission in our DFT code (160 atoms): 85 s on one H100."]}